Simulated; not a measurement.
{"formula": "Sc2PtAu", "space_group": "Amm2", "property": "Mössbauer parameters", "of": {"nucleus": "197Au"}, "method": {"name": "r²SCAN", "program": "dft", "known_error": "Those of linear gold(I) were 11 to 38% too small, and those of square-planar gold(III) up to 1.9 mm/s off, most of all where the measured one is near zero."}, "notes": ["Spin–orbit coupling is left out, which can move the gradients at and beside Pt and Au. In our tests it moved some heavy elements' by next to nothing, and Bi's in Bi₂Se₃ by over half.", "The line was fitted to shifts from −1.47 to +2.45 mm/s, so one outside that range may be further off."], "caution": "The crystal's structure or ground state is in some doubt; see the notes after the results.", "values": {"sites": {"Au": {"isomer_shift_mm_per_s": null, "quadrupole_splitting_mm_per_s": 2.4, "Vzz_1e21_V_per_m2": 20.7, "asymmetry": 0.77, "Vzz_axis": "along b"}}}, "structure": {"cell": {"a": 4.425, "b": 3.414, "c": 10.19}, "sites": [["Sc", "2a", 0, 0, 0], ["Sc", "2b", 0.5, 0, 0.281], ["Pt", "2a", 0, 0, 0.7319], ["Au", "2b", 0.5, 0, 0.5525]], "relaxed_in": "r²SCAN", "starting_structure": "a calculated one from the Alexandria database"}, "ground_state": {"method": "r²SCAN", "program": "dft", "energy_above_hull_meV_per_atom": 17, "magnetic_order": "none"}, "notes_on_the_results": {"notes": ["The parameters are for atoms at rest. Velocities are for the γ ray of 77.3 keV. The splitting has the sign of eQVzz, for the ground level's tabulated quadrupole moment Q of +547 mb (Stone, IAEA, INDC(NDS)-0833, 2021).", "At Au the isomer shift comes out as +6.88 mm/s.", "By Löwdin's projections in the DFT code, Au's d orbitals hold 9.58 electrons, and dxy + dx²−y² − (dxz + dyz)/2 − dz² is −0.03, with z along the axis of Vzz. These counts move charge from anions to cations, so they compare only between sites with like neighbours, and to about 0.03 electron. A positive imbalance makes Vzz more positive, but uneven p orbitals, which aren't counted, often outweigh it.", "The isomer shift is against a source in Pt, from the density at the nucleus by a straight line that is fitted to the measured shifts of 12 sites. It misses those by nearly a fifth of their range, so the shift isn't given as a value.", "The remaining notes are on the crystal's structure and ground state.", "Another structure of this formula, one built by analogy with a form of Er₂PtAu, in space group Pmc2_1, lies 9 meV per atom below the crystal."]}, "run_times": {"this_property": ["r²SCAN single point with electric field gradients (4 atoms, 13,056 k-points): 80 s on 16 vCPUs (Intel Xeon).", "r²SCAN single point with electric field gradients on a coarser k-mesh as a check (4 atoms, 4,992 k-points): 2.4 min on 4 vCPUs (Intel Xeon).", "r²SCAN single point (4 atoms, 3,000 k-points): 53 s on 4 vCPUs (AMD EPYC).", "Together these used 34 vCPU-minutes."]}}